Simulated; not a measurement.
{"material": "amorphous SiO₂/largely crystalline HfO₂ with an oxide layer of 75% Dy and 25% Ba", "family": "dipole layers between amorphous silica and largely crystalline hafnia", "design": {"dopant": "Dy", "codopant": "Ba", "share": 25}, "added_cations_1e14_per_cm2": {"Ba": 1.81, "Dy": 5.44}, "method": "Learned potentials made this structure. NEP89 quenched the two films, and PET-MAD relaxed them, and then, with every mass set to 25 u, melted the middle of the stack at 5000 K, held it at 3200 K for 4.5 ps, cooled it to 1400 K in 9 ps and then to 100 K, and relaxed it. r²SCAN in our DFT code at 500 eV (PAW, Γ point, dipole correction) then relaxed it for up to 12 steps, towards 0.12 eV/Å. Atoms tagged 0 stayed where the potentials put them, and those tagged 2 moved as one body. The undoped stacks' and crystalline oxides' values were calculated beforehand in our DFT code, with the same PAW files. A threshold shift is the vacuum step of a blank, which is the same stack with a layer of HfO₂, less this stack's. The learned potential is poor for open 4f shells, so it melted Y in place of Dy, and only the DFT relaxation tells the two apart. There Dy is trivalent, with its 4f electrons held in the core, so their levels are left out of the gap.", "check_against_measurements": "This method missed its check: for six elements, differences between mean shifts were 0.32 V off, where 0.25 was allowed and predicting no change gives 0.44. That supports a large change's direction, and not its size. The other quantities are unchecked. No measured shift was compared for Ba. Measured with Dy alone, in other stacks: about −0.25 V from a 1 nm cap, of which an unknown share reached the interface (Van Elshocht et al., Journal of Vacuum Science and Technology B 27, 209, 2009).", "limits": "There is no silicon channel, gate metal or fixed charge, and the layer was put at the interface by hand. The potentials have no explicit long-range electrostatics. PET-MAD's energies favour large dipoles more than r²SCAN's do, so it probably exaggerates differences between layers. The slab's free faces can set its gap. The melt's height is fixed by an assumed volume for each oxide, which the added thickness mostly repeats.", "note": "This is one small glass. Its step scatters from glass to glass by 0.6 to 1.2 V, depending on the layer, so only the mean of many is a prediction. A state's shares are as our DFT code divides it among the atoms, and another division would give other shares.", "caution": "Some of these results are doubtful; see the notes after them.", "zero_of_the_shifts": "The blank only adds HfO₂ to HfO₂, which should shift nothing, yet its vacuum step lies 0.26 ± 0.05 V from that of the stack with no layer, for an unknown cause. So the zero of these shifts is unsure by about that much, and those from the blank were mostly more negative than the measured ones.", "threshold_shift_of_all_cells_V": {"mean": -0.667, "standard_error": 0.075, "cells": 128, "mean_from_the_stack_with_no_layer": -0.402}, "r2SCAN": {"vacuum_step_hafnia_less_silica_eV": 0.051, "slab_gap_eV": 3.374, "highest_filled_state_shares": {"Si": 0.0, "O": 0.94, "Hf": 0.02, "Dy": 0.03, "Ba": 0.01}, "lowest_empty_state_shares": {"Si": 0.12, "O": 0.63, "Hf": 0.04, "Dy": 0.2, "Ba": 0.02}, "threshold_shift_V": -1.983, "largest_force_left_eV_per_angstrom": 0.106, "dopants": {"Ba": {"effective_coordination_number": 5.58, "oxygen_bond_angstrom": 2.773, "share_of_its_oxygens_on_Si": 0.5, "share_of_its_oxygens_on_Hf": 0.5}, "Dy": {"effective_coordination_number": 4.75, "oxygen_bond_angstrom": 2.252, "share_of_its_oxygens_on_Si": 0.55, "share_of_its_oxygens_on_Hf": 0.5}}, "Si_O_Si_bridges": 42, "oxygens_on_one_Si": 12, "O_O_bonds": 0}, "structure_from_the_learned_potentials": {"cell_angstrom": [10.5, 10.5, 29.0], "elements": "Si O O O O Si Si O O O Si O Si O O Si Si O Si Si O O O O O O O Si O O Si O O O O O O O Si O Si Si O O Si O Si O O O O Si O O O O Si O O O Si O O Si O O Si O O Si Si Si O Hf Hf O O O O O O O O Hf O Hf O O O O O Hf O Hf O Hf O O O O O Hf Hf O O Hf Hf O O O O O Hf Hf O O O O Hf Hf O O O O Hf Hf O O O O Hf Hf O O Hf Hf O Hf Hf O O O Hf O O O Dy O O O Dy O O Dy Dy O Dy O Ba O Dy O Ba", "tags": "0000010110110111001010101011001011000011011001010110110111100001101001002212221211111122212121211221211122121112221111221221121112222221122122111111111111111111111", "positions_angstrom": [[2.89, 8.423, 5.595], [7.888, 6.806, 5.944], [8.286, 2.009, 6.922], [9.665, 8.575, 5.447], [4.387, 8.602, 5.02], [8.622, 3.197, 11.616], [6.776, 9.222, 8.477], [4.206, 3.634, 9.563], [1.176, 6.951, 12.153], [8.072, 8.752, 7.613], [7.188, 2.105, 15.78], [7.768, 6.088, 10.461], [1.938, 3.24, 6.662], [7.17, 0.089, 9.297], [9.047, 5.402, 14.363], [8.98, 5.363, 9.696], [1.843, 8.073, 8.136], [3.144, 2.26, 6.183], [6.998, 9.339, 12.942], [1.388, 6.0, 6.137], [5.88, 2.042, 10.395], [4.971, 0.527, 5.43], [5.906, 1.729, 16.691], [1.742, 9.541, 5.238], [10.399, 5.893, 10.194], [8.966, 5.626, 8.132], [8.603, 9.678, 13.17], [7.584, 4.78, 14.079], [0.643, 9.047, 7.595], [0.4, 2.81, 6.358], [0.838, 1.068, 9.76], [2.182, 4.626, 5.9], [6.91, 7.916, 12.135], [6.27, 5.664, 13.985], [7.006, 9.18, 5.185], [5.868, 2.868, 5.874], [1.496, 6.551, 7.669], [10.315, 5.756, 5.84], [0.616, 2.068, 12.563], [6.414, 8.117, 9.577], [8.16, 8.385, 6.019], [6.96, 0.854, 10.698], [8.216, 1.654, 11.324], [10.125, 0.452, 5.968], [8.85, 5.644, 6.508], [1.946, 2.219, 10.21], [0.329, 9.528, 6.057], [1.853, 7.658, 9.776], [4.987, 1.571, 7.934], [8.816, 3.816, 10.134], [0.199, 0.996, 11.351], [9.874, 1.693, 6.939], [1.381, 10.082, 9.807], [6.358, 10.459, 11.888], [2.157, 7.042, 5.16], [8.933, 8.47, 10.523], [7.539, 7.666, 10.68], [2.269, 4.967, 10.543], [8.602, 1.674, 16.527], [5.635, 9.435, 7.35], [4.702, 1.822, 6.341], [6.578, 3.609, 8.236], [3.113, 8.473, 7.212], [1.365, 6.327, 10.664], [7.184, 3.606, 15.191], [1.97, 3.516, 8.247], [2.595, 3.622, 9.691], [10.328, 1.296, 8.424], [8.047, 4.34, 6.044], [5.426, 2.73, 8.998], [7.188, 3.207, 6.766], [5.518, 9.542, 5.737], [3.505, 2.065, 22.152], [0.004, 0.595, 23.545], [3.541, 4.882, 19.733], [7.0, 2.065, 22.157], [5.249, 4.552, 23.922], [5.255, 6.994, 23.973], [5.234, 8.878, 20.205], [5.256, 9.802, 23.918], [7.054, 3.591, 18.303], [5.367, 7.662, 16.345], [8.698, 8.571, 20.349], [3.319, 9.76, 19.813], [5.169, 6.072, 20.071], [0.031, 4.515, 19.826], [0.001, 4.593, 21.965], [10.499, 7.316, 22.16], [0.009, 9.844, 21.961], [9.081, 0.337, 19.246], [1.757, 9.799, 23.916], [5.254, 7.505, 18.332], [3.502, 4.594, 21.967], [5.288, 2.397, 18.531], [0.002, 2.068, 22.159], [7.069, 5.066, 19.731], [1.82, 8.488, 20.382], [3.502, 7.314, 22.163], [8.75, 4.552, 23.921], [9.018, 5.703, 19.488], [7.007, 7.312, 22.154], [1.895, 1.989, 18.635], [9.169, 0.277, 14.808], [10.047, 9.321, 15.605], [1.756, 1.741, 23.969], [3.505, 0.595, 23.544], [2.328, 5.317, 16.812], [8.748, 6.997, 23.98], [3.123, 5.598, 14.912], [3.549, 8.969, 17.996], [8.737, 3.29, 20.349], [3.508, 9.839, 21.962], [7.003, 5.846, 23.549], [8.751, 3.182, 22.447], [5.124, 3.529, 20.208], [6.87, 6.358, 18.26], [0.206, 1.205, 13.914], [0.007, 2.92, 18.483], [7.001, 0.597, 23.548], [8.752, 8.432, 22.445], [3.853, 1.078, 19.03], [1.75, 4.549, 23.921], [8.756, 9.805, 23.913], [3.836, 6.027, 17.954], [8.573, 2.159, 18.673], [1.752, 8.43, 22.445], [0.205, 8.507, 18.155], [1.491, 0.423, 19.756], [1.321, 3.884, 15.749], [5.25, 1.746, 23.975], [5.251, 3.185, 22.447], [5.255, 8.43, 22.446], [1.746, 6.991, 23.975], [7.003, 9.842, 21.964], [10.498, 5.845, 23.551], [7.175, 9.822, 19.748], [3.394, 3.459, 18.04], [1.753, 3.183, 22.445], [3.499, 5.844, 23.552], [1.89, 3.364, 20.341], [8.75, 1.745, 23.974], [7.004, 4.59, 21.966], [0.013, 9.433, 19.801], [6.72, 1.246, 19.376], [0.989, 6.645, 16.076], [6.045, 9.122, 14.192], [1.596, 8.921, 16.538], [3.239, 8.887, 15.092], [4.037, 1.3, 14.829], [1.542, 5.409, 18.838], [4.667, 7.117, 14.51], [10.072, 3.306, 12.369], [6.648, 9.167, 17.998], [4.922, 9.979, 15.936], [2.084, 1.93, 15.165], [1.68, 0.845, 16.97], [0.201, 9.064, 11.382], [2.051, 2.644, 12.93], [8.825, 7.209, 17.001], [7.244, 1.07, 14.531], [0.792, 5.488, 14.231], [7.574, 3.891, 12.618], [4.951, 2.752, 13.144]]}, "structure_after_r2SCAN": {"cell_angstrom": [10.5, 10.5, 29.0], "elements": "Si O O O O Si Si O O O Si O Si O O Si Si O Si Si O O O O O O O Si O O Si O O O O O O O Si O Si Si O O Si O Si O O O O Si O O O O Si O O O Si O O Si O O Si O O Si Si Si O Hf Hf O O O O O O O O Hf O Hf O O O O O Hf O Hf O Hf O O O O O Hf Hf O O Hf Hf O O O O O Hf Hf O O O O Hf Hf O O O O Hf Hf O O O O Hf Hf O O Hf Hf O Hf Hf O O O Hf O O O Dy O O O Dy O O Dy Dy O Dy O Ba O Dy O Ba", "tags": "0000010110110111001010101011001011000011011001010110110111100001101001002212221211111122212121211221211122121112221111221221121112222221122122111111111111111111111", "positions_angstrom": [[2.89, 8.423, 5.595], [7.888, 6.806, 5.944], [8.286, 2.009, 6.922], [9.665, 8.575, 5.447], [4.387, 8.602, 5.02], [8.758, 3.118, 11.552], [6.776, 9.222, 8.477], [4.224, 3.605, 9.555], [1.239, 6.902, 12.137], [8.072, 8.752, 7.613], [7.401, 2.02, 15.607], [7.799, 6.059, 10.458], [1.938, 3.24, 6.662], [7.168, 0.09, 9.264], [9.205, 5.367, 14.275], [9.014, 5.344, 9.694], [1.843, 8.073, 8.136], [3.144, 2.26, 6.183], [7.134, 9.331, 12.915], [1.388, 6.0, 6.137], [5.939, 2.036, 10.4], [4.971, 0.527, 5.43], [6.141, 1.545, 16.5], [1.742, 9.541, 5.238], [10.441, 5.866, 10.176], [8.966, 5.626, 8.132], [8.759, 9.596, 13.048], [7.752, 4.72, 14.01], [0.643, 9.047, 7.595], [0.4, 2.81, 6.358], [0.889, 0.995, 9.702], [2.182, 4.626, 5.9], [6.954, 7.903, 12.117], [6.418, 5.57, 13.87], [7.006, 9.18, 5.185], [5.868, 2.868, 5.874], [1.496, 6.551, 7.669], [10.315, 5.756, 5.84], [0.763, 1.958, 12.473], [6.437, 8.099, 9.565], [8.16, 8.385, 6.019], [7.018, 0.839, 10.684], [8.331, 1.596, 11.212], [10.125, 0.452, 5.968], [8.85, 5.644, 6.508], [1.984, 2.153, 10.145], [0.329, 9.528, 6.057], [1.876, 7.621, 9.768], [4.987, 1.571, 7.934], [8.896, 3.785, 10.082], [0.288, 0.878, 11.288], [9.874, 1.693, 6.939], [1.47, 10.022, 9.701], [6.452, 10.423, 11.863], [2.157, 7.042, 5.16], [8.976, 8.43, 10.462], [7.578, 7.644, 10.66], [2.302, 4.919, 10.543], [8.797, 1.52, 16.364], [5.635, 9.435, 7.35], [4.702, 1.822, 6.341], [6.578, 3.609, 8.236], [3.113, 8.473, 7.212], [1.405, 6.28, 10.652], [7.38, 3.572, 15.158], [1.97, 3.516, 8.247], [2.618, 3.577, 9.686], [10.328, 1.296, 8.424], [8.047, 4.34, 6.044], [5.452, 2.71, 9.012], [7.188, 3.207, 6.766], [5.518, 9.542, 5.737], [3.713, 1.862, 21.982], [0.212, 0.392, 23.375], [3.756, 4.697, 19.589], [7.208, 1.861, 21.986], [5.458, 4.349, 23.752], [5.464, 6.79, 23.803], [5.431, 8.686, 20.025], [5.464, 9.598, 23.748], [7.262, 3.391, 18.137], [5.473, 7.543, 16.206], [8.911, 8.378, 20.178], [3.517, 9.58, 19.65], [5.377, 5.882, 19.947], [0.224, 4.323, 19.663], [0.21, 4.39, 21.795], [10.707, 7.113, 21.99], [0.218, 9.641, 21.791], [9.273, 0.147, 19.081], [1.965, 9.596, 23.746], [5.462, 7.316, 18.191], [3.71, 4.39, 21.796], [5.49, 2.216, 18.338], [0.21, 1.864, 21.989], [7.259, 4.861, 19.57], [2.03, 8.304, 20.203], [3.711, 7.111, 21.992], [8.958, 4.349, 23.75], [9.208, 5.502, 19.316], [7.215, 7.109, 21.984], [2.103, 1.809, 18.49], [9.343, 0.169, 14.706], [10.238, 9.182, 15.428], [1.965, 1.537, 23.798], [3.713, 0.391, 23.373], [2.534, 5.169, 16.68], [8.957, 6.794, 23.81], [3.327, 5.491, 14.765], [3.721, 8.826, 17.811], [8.944, 3.093, 20.18], [3.717, 9.636, 21.791], [7.211, 5.643, 23.379], [8.959, 2.979, 22.277], [5.335, 3.34, 20.016], [7.028, 6.118, 18.07], [0.367, 1.093, 13.818], [0.208, 2.725, 18.316], [7.21, 0.394, 23.378], [8.96, 8.229, 22.274], [4.063, 0.882, 18.821], [1.958, 4.346, 23.751], [8.965, 9.602, 23.743], [4.036, 5.848, 17.834], [8.77, 1.966, 18.516], [1.96, 8.227, 22.274], [0.388, 8.359, 17.993], [1.704, 0.25, 19.611], [1.488, 3.787, 15.578], [5.458, 1.542, 23.805], [5.46, 2.981, 22.277], [5.464, 8.227, 22.276], [1.954, 6.788, 23.804], [7.211, 9.639, 21.794], [10.706, 5.642, 23.38], [7.388, 9.637, 19.599], [3.59, 3.273, 17.84], [1.962, 2.979, 22.275], [3.708, 5.641, 23.382], [2.102, 3.176, 20.164], [8.959, 1.542, 23.804], [7.212, 4.387, 21.796], [0.215, 9.258, 19.652], [6.906, 1.048, 19.19], [1.195, 6.524, 15.954], [6.284, 9.139, 14.237], [1.76, 8.788, 16.382], [3.39, 8.795, 14.88], [4.197, 1.238, 14.754], [1.727, 5.216, 18.669], [4.822, 7.055, 14.353], [10.234, 3.201, 12.254], [6.902, 8.928, 17.862], [4.992, 9.871, 15.893], [2.232, 1.811, 15.058], [1.862, 0.66, 16.817], [0.268, 8.986, 11.334], [2.211, 2.509, 12.807], [8.995, 7.075, 16.881], [7.513, 1.136, 14.259], [0.959, 5.42, 14.137], [7.741, 3.814, 12.569], [5.06, 2.87, 13.193]]}, "notes_on_the_results": {"known_limit": "Where our DFT code holds a lanthanide's 4f shell in the core, it uses pslibrary's PAW files with an added f projector. That projector was set by agreement with VASP, so a repeat in VASP isn't wholly independent. "}, "run_times": ["melt and quench of 2 cells with the learned potential PET-MAD, 64 runs (163 atoms): 2,041 to 4,757 s each on 4 vCPUs (AMD EPYC, Intel Xeon).", "r²SCAN relaxation in our DFT code, 128 runs (163 atoms): 119 to 1,450 s each on 16 vCPUs (AMD EPYC, Intel Xeon).", "HSE06 single point in our DFT code, 4 runs (163 atoms): 458 to 1,595 s each on 16 vCPUs (AMD EPYC, Intel Xeon)."]}